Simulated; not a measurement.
{"formula": "Ag3PuI2Cl6", "space_group": "C2/m", "property": "relaxed structure and formation energy", "method": {"name": "r²SCAN+U (U = 1 eV on Pu)", "program": "dft", "known_error": "On 18 oxides and halides of Np and Pu in our tests, each left out of the fit of its elements' energies, it missed measured formation enthalpies by 0.04 eV per atom on average, but, partly against estimated enthalpies, it put some halides 0.05 to 0.27 too low."}, "notes": ["A learned potential took the relaxation's first steps, and DFT finished it. No distortion of lower symmetry was looked for, except any that an order of spins or orbitals brings, so the crystal may be unstable against one.", "The values with spin–orbit coupling rest on a further run, with no atom moved and the spins started along c. All the others leave it out.", "The hull is built from a list of measured and predicted phases of these elements, in the same method. Most of those were relaxed by a learned potential and then loosely by DFT, which in a few left the potential's cell as it was.", "The energies of the metals with a U, and of O₂, F₂ and Cl₂, each have a shift that is fitted to measured formation enthalpies.", "The density takes Pu's mass number as 244.", "The states at the Fermi level are averaged over about 0.1 eV.", "A label such as Ag1 counts that element's sites, in the structure's order.", "The formation energy is relative to fcc Ag, Pu's fitted energy, solid I₂ and Cl₂'s fitted energy.", "Our list of phases has no other structure of this formula, so none was compared.", "The moments on plutonium are the spins alone, without the orbital moment, which opposes the spin and is usually as large or larger. The real moments on plutonium, and their order, may be quite different, or they may vanish.", "Plutonium has no stable isotope, so this crystal is radioactive.", "The formation energy isn't corrected for spin–orbit coupling.", "r²SCAN+U can choose the wrong magnetic order, or give one to a crystal that really has none."], "caution": "Some of these results are doubtful; see the notes after them.", "values": {"formation_energy_eV_per_atom": -1.07, "energy_above_hull_meV_per_atom": 66, "band_gap_eV": 0.0, "states_at_fermi_level_per_eV_per_atom": 0.5, "unenhanced_sommerfeld_coefficient_mJ_per_K2_per_mol_of_atoms": 1.18, "density_g_per_cm3": 4.96, "volume_Å3_per_atom": 28.87, "magnetic_order": "ferromagnetic", "kind_of_order_is_decided_in_this_method": false, "net_moment_μB_per_formula_unit": 3.12, "band_gap_with_spin_orbit_eV": 0.0, "states_at_fermi_level_with_spin_orbit_per_eV_per_atom": 0.64, "dimensions_of_bonding": 3, "is_polar": false, "nearest_neighbours_Å": {"Pu–Cl": 2.62, "Ag–Cl": 2.77, "Ag–I": 2.79}, "neighbours": {"Ag1": "2 I at 2.82 Å and 4 Cl at 2.83 Å [AgI₂Cl₄ octahedron, angles 86 to 94°]", "Ag2": "4 Cl (2 at 2.77 and 2 at 2.97 Å) and 2 I at 2.79 Å [AgCl₄I₂ octahedron, uneven bonds, angles 81 to 99°]", "Pu": "6 Cl (4 at 2.62 and 2 at 2.64 Å) [PuCl₆ octahedron]", "I": "3 Ag (2 at 2.79 and 1 at 2.82 Å)", "Cl1": "1 Pu at 2.64 Å and 2 Ag at 2.77 Å", "Cl2": "1 Pu at 2.62 Å and 2 Ag at 2.83 and 2.97 Å"}, "shortest_distances_of_other_pairs_Å": {"Ag–Ag": 3.92}, "lowest_mixture_of_other_formulas": [{"formula": "AgCl", "space_group": "Fm-3m", "share_of_atoms": 0.5, "formation_energy_eV_per_atom": -0.63, "structure_is_from": "the Materials Project"}, {"formula": "PuCl3", "space_group": "P6_3/m", "share_of_atoms": 0.333, "formation_energy_eV_per_atom": -2.461, "structure_is_from": "the Materials Project"}, {"formula": "I2", "share_of_atoms": 0.167}], "energy_above_that_mixture_meV_per_atom": 66}, "structure": {"cell": {"a": 14.095, "b": 7.831, "c": 6.282, "beta": 92.29}, "sites": [["Ag", "2a", 0, 0, 0], ["Ag", "4f", 0.25, 0.25, 0.5], ["Pu", "2d", 0, 0.5, 0.5], ["I", "4i", 0.1782, 0, 0.2216], ["Cl", "4i", 0.3474, 0, 0.7314], ["Cl", "8j", 0.0747, 0.2618, 0.7466]], "relaxed_in": "r²SCAN+U (U = 1 eV on Pu)", "before_relaxation": {"source": "a calculated one from the Alexandria database", "space_group": "C2/m", "cell": {"a": 14.606, "b": 7.975, "c": 6.284, "beta": 95.83}, "sites": [["Ag", "2a", 0, 0, 0], ["Ag", "4f", 0.25, 0.25, 0.5], ["Pu", "2d", 0, 0.5, 0.5], ["I", "4i", 0.1785, 0, 0.2168], ["Cl", "4i", 0.3557, 0, 0.7167], ["Cl", "8j", 0.0747, 0.2668, 0.7434]]}}, "notes_on_the_results": {"notes": ["Through its 2 I and 4 Cl, Ag1 shares corners with 8 Ag (Ag–I/Cl–Ag 127°) and 4 Pu. Through its 2 I and 4 Cl, Ag2 shares edges with 2 Ag and 2 Pu, and corners with 4 Ag (Ag–I/Cl–Ag 127°). Through its 6 Cl, Pu shares edges with 4 Ag, and corners with 4 Ag.", "The magnetic order is undecided, since the lowest states are too close to rank with confidence.", "Occupations of the f shells' natural orbitals, out of 1 for each spin, with U = 1 eV on Pu: Pu, majority 0.99 × 4, 0.20 × 2, 0.14 and minority 0.10 × 3, 0.04, 0.03 × 2, 0.00. These 5f orbitals are found without spin–orbit coupling, which would mix them, so the real states are combinations of them.", "The electrons with a U may settle in several states, and this is the lowest that a search found in this cell.", "The crystal comes out as a metal with its U, which suits insulators: a U favours moments, and an order of charges or orbitals that would open a gap can be missed."]}, "run_times": {"relaxation_and_ground_state": ["The learned potential PET-OMat, first guess at the structure, which DFT may not use (12 atoms): 12 s on 4 vCPUs (Intel Xeon).", "r²SCAN+U single point, 4 runs (12 atoms, spin-polarised): from 43 s (18 k-points, light settings) to 1.9 min (30 k-points) on 4 vCPUs (Intel Xeon), summing to 4.9 min.", "r²SCAN+U single point, 21 runs (spin-polarised): from 27 s (12 atoms, 90 k-points, light settings) to 12 min (48 atoms, 48 k-points, light settings) on 16 vCPUs, summing to 44 min.", "r²SCAN+U single point (48 atoms, 96 k-points, spin-polarised): 22 min on 32 vCPUs (Intel Xeon).", "r²SCAN+U search for the lowest filling of the orbitals, 2 runs (12 atoms, 9 k-points, spin-polarised, light settings): 45 s to 2.0 min each on 4 vCPUs (Intel Xeon).", "r²SCAN+U relaxation (12 atoms, 120 k-points, spin-polarised, 12 steps): 8.0 min on 16 vCPUs (Intel Xeon).", "r²SCAN+U single point with band energies, 2 runs (12 atoms, 384 k-points, spin-polarised): 2.8 min (bands at 30 k-points) and 3.9 min (bands at 206 k-points) on 16 vCPUs (Intel Xeon).", "r²SCAN+U single point with density of states (12 atoms, 50 k-points, 400-point k-mesh for the density of states, spin-polarised): 56 s on 16 vCPUs (Intel Xeon).", "r²SCAN+U+SOC single point with density of states (12 atoms, 50 k-points, 400-point k-mesh for the density of states): 2.9 min on 16 vCPUs (AMD EPYC).", "Together these used 29 vCPU-hours."]}}